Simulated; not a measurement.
{"series": "Core levels of the products of the adsorption of oxidants on amorphous Si₃N₄ with 4.3 F and 4.3 NH per nm²", "what_changes": "the oxidant", "about": "These values are gathered from the members' own records, and the series may have further members that aren't given here. A pair of members is compared in the methods that have both. The methods disagree on it if two put it in opposite orders, each by more than any stated margin, and it's otherwise too close to tell if one is within that margin. Signs are counted likewise. A percentage is null where the mean size is within the margin. Agreement between methods doesn't show that they're right.", "quantities": [{"quantity": "O 1s binding energy from the clean face's vacuum level, in eV", "methods_and_checks": ["Plane-wave PAW DFT in VASP 6.6.1, as the difference of total energies with and without a core hole, corrected on a surface for the hole's periodic images. Each functional takes the same structure, which r²SCAN+rVV10 in our DFT code relaxed, mostly from a learned potential's proposal. Each element's binding energies are tied to one measured line, so the functionals' agreement on their size shows little, and it's their changes between members that test them. The runs have a frozen core, and on our test molecules r²SCAN's 2p shifts of Al, Si, P and S were on average 6 to 7% larger than all-electron PySCF's, by up to 0.6 eV, and some metals' were off by as large a share or more. A small shift whose initial- and final-state parts nearly cancel can be off by a larger one. A member with unlike atoms of an element gives the sort that its note names. Unless the quantity names an element, that atom can be of another element from one member to the next, as the one that binds comes first. Outside metals each face has its own zero, its vacuum level, so a change of binding energy between faces includes that of their potentials, and spectra wouldn't show it as it stands. Members can differ in their site and coverage, and their own records have the known errors."], "members": [{"member": "H2O", "note": "1s of O in OH, bonded to H, and to Si of the surface; its sort is unchecked against measurements", "r²SCAN": 538.64, "HSE06": 538.64, "PBEsol": 538.6}, {"member": "O2", "note": "1s of O in O2, bonded to O, and to Si of the surface; its own record has a doubt; its sort is unchecked against measurements. Its energy was slow to settle, probably as electrons drifted into a level that the hole pulls down, so every functional's value may include some or all of that transfer.", "r²SCAN": 536.22, "HSE06": 536.32, "PBEsol": 536.28}, {"member": "O3", "note": "1s of O in O2, bonded to O, and to Si of the surface; its sort is unchecked against measurements", "r²SCAN": 537.94, "HSE06": 537.87, "PBEsol": 538.11}], "agreement": {"margin": 0.1, "all methods": {"on_each_member's_sign": {"agree": 3, "disagree": 0}, "on_each_pair's_order": {"agree": 3, "disagree": 0}}, "HSE06 against r²SCAN": {"on_each_member's_sign": {"agree": 3, "disagree": 0}, "on_each_pair's_order": {"agree": 3, "disagree": 0}, "mean_difference": 0.01, "mean_absolute_difference_as_percent_of_the_mean_size": 0.0, "mean_absolute_difference_in_changes_between_members_as_percent_of_their_mean_size": 7.0}, "PBEsol against r²SCAN": {"on_each_member's_sign": {"agree": 3, "disagree": 0}, "on_each_pair's_order": {"agree": 3, "disagree": 0}, "mean_difference": 0.0633, "mean_absolute_difference_as_percent_of_the_mean_size": 0.0, "mean_absolute_difference_in_changes_between_members_as_percent_of_their_mean_size": 8.7}}}, {"quantity": "shift of the named atom's line from the free molecule's, in eV", "methods_and_checks": ["Plane-wave PAW DFT in VASP 6.6.1, as the difference of total energies with and without a core hole, corrected on a surface for the hole's periodic images. Each functional takes the same structure, which r²SCAN+rVV10 in our DFT code relaxed, mostly from a learned potential's proposal. Each element's binding energies are tied to one measured line, so the functionals' agreement on their size shows little, and it's their changes between members that test them. The runs have a frozen core, and on our test molecules r²SCAN's 2p shifts of Al, Si, P and S were on average 6 to 7% larger than all-electron PySCF's, by up to 0.6 eV, and some metals' were off by as large a share or more. A small shift whose initial- and final-state parts nearly cancel can be off by a larger one. A member with unlike atoms of an element gives the sort that its note names. Unless the quantity names an element, that atom can be of another element from one member to the next, as the one that binds comes first. Outside metals each face has its own zero, its vacuum level, so a change of binding energy between faces includes that of their potentials, and spectra wouldn't show it as it stands. Members can differ in their site and coverage, and their own records have the known errors."], "members": [{"member": "H2O", "note": "1s of O in OH, bonded to H, and to Si of the surface; counted from free H2O's O bonded to 2 H; its sort is unchecked against measurements", "r²SCAN": -1.26, "HSE06": -1.26, "PBEsol": -1.3}, {"member": "O3", "note": "1s of O in O2, bonded to O, and to Si of the surface; counted from free O3's O bonded to O; its sort is unchecked against measurements", "r²SCAN": -3.81, "HSE06": -3.88, "PBEsol": -3.66}], "agreement": {"margin": 0.1, "all methods": {"on_each_member's_sign": {"agree": 2, "disagree": 0}, "on_each_pair's_order": {"agree": 1, "disagree": 0}}, "HSE06 against r²SCAN": {"on_each_member's_sign": {"agree": 2, "disagree": 0}, "on_each_pair's_order": {"agree": 1, "disagree": 0}, "mean_difference": -0.035, "mean_absolute_difference_as_percent_of_the_mean_size": 1.4, "mean_absolute_difference_in_changes_between_members_as_percent_of_their_mean_size": 2.7}, "PBEsol against r²SCAN": {"on_each_member's_sign": {"agree": 2, "disagree": 0}, "on_each_pair's_order": {"agree": 1, "disagree": 0}, "mean_difference": 0.055, "mean_absolute_difference_as_percent_of_the_mean_size": 3.7, "mean_absolute_difference_in_changes_between_members_as_percent_of_their_mean_size": 7.5}}}, {"quantity": "shift from the substrate's own line, of a surface atom that the species has changed, in eV", "methods_and_checks": ["Plane-wave PAW DFT in VASP 6.6.1, as the difference of total energies with and without a core hole, corrected on a surface for the hole's periodic images. Each functional takes the same structure, which r²SCAN+rVV10 in our DFT code relaxed, mostly from a learned potential's proposal. Each element's binding energies are tied to one measured line, so the functionals' agreement on their size shows little, and it's their changes between members that test them. The runs have a frozen core, and on our test molecules r²SCAN's 2p shifts of Al, Si, P and S were on average 6 to 7% larger than all-electron PySCF's, by up to 0.6 eV, and some metals' were off by as large a share or more. A small shift whose initial- and final-state parts nearly cancel can be off by a larger one. A member with unlike atoms of an element gives the sort that its note names. Unless the quantity names an element, that atom can be of another element from one member to the next, as the one that binds comes first. Outside metals each face has its own zero, its vacuum level, so a change of binding energy between faces includes that of their potentials, and spectra wouldn't show it as it stands. Members can differ in their site and coverage, and their own records have the known errors."], "members": [{"member": "H2O", "note": "2p3/2 of surface Si bonded to F and 2 N, and to O of the species; its sort is unchecked against measurements", "r²SCAN": 1.24, "HSE06": 1.24, "PBEsol": 1.17}, {"member": "O2", "note": "2p3/2 of surface Si bonded to 3 N, and to O of the species; its sort is unchecked against measurements", "r²SCAN": -0.31, "HSE06": -0.3, "PBEsol": -0.31}, {"member": "O3", "note": "2p3/2 of surface Si bonded to 3 N, and to O of the species; its sort is unchecked against measurements", "r²SCAN": 0.11, "HSE06": 0.11, "PBEsol": 0.12}], "agreement": {"margin": 0.1, "all methods": {"on_each_member's_sign": {"agree": 3, "disagree": 0}, "on_each_pair's_order": {"agree": 3, "disagree": 0}}, "HSE06 against r²SCAN": {"on_each_member's_sign": {"agree": 3, "disagree": 0}, "on_each_pair's_order": {"agree": 3, "disagree": 0}, "mean_difference": 0.00333, "mean_absolute_difference_as_percent_of_the_mean_size": 0.6, "mean_absolute_difference_in_changes_between_members_as_percent_of_their_mean_size": 0.6}, "PBEsol against r²SCAN": {"on_each_member's_sign": {"agree": 3, "disagree": 0}, "on_each_pair's_order": {"agree": 3, "disagree": 0}, "mean_difference": -0.02, "mean_absolute_difference_as_percent_of_the_mean_size": 4.8, "mean_absolute_difference_in_changes_between_members_as_percent_of_their_mean_size": 5.2}}}]}